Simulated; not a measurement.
{"formula": "Ca3B2N4", "space_group": "Pnnm", "property": "point defect", "of": {"defect": "interstitial H"}, "method": {"name": "HSE06 supercell at one k-point, with the atoms held where r²SCAN left them after a search in PBEsol, and corrected for its size", "program": "VASP 6.6.1, with our DFT code for the band gap and the permittivities, and pydefect 0.10.1 for the correction", "known_error": "Hydrogen's levels were 0.09 eV from measured ones on average in eight semiconductors, though in wide gaps it came out deep where a shallow state is also seen."}, "notes": ["Charges from +1 to −1 were calculated, in a supercell of 108 atoms whose images lie 12.6 Å apart. There, at one mean-value k-point, away from Γ, VASP relaxed eleven defect structures with PBEsol, and then, with r²SCAN, the best at each charge that the defect held. A relaxation stops, often at its first step in the second functional, once it is predicted to gain under 4 meV more in the first or 8 meV in the second, and that gain is counted. One that runs out of steps may have up to 50 meV left. The size correction (after Kumagai and Oba) uses a static permittivity of 13.5 to 14.4 by axis.", "Only its likeliest places were calculated, so a lower one may have been missed. Only the nearest neighbours are listed, so longer bonds may be left out.", "The remaining notes are on the crystal's structure and ground state.", "The gap in r²SCAN is typically 20 to 30% too narrow, by our tests."], "caution": "Some of these results are doubtful; see the notes after them.", "values": {"host_band_gap_eV": 3.57, "stable_charges": [1, -1], "transition_levels": [{"charges": "+1/-1", "above_valence_band_eV": 2.52, "below_conduction_band_eV": 1.05}]}, "structure": {"cell": {"a": 7.354, "b": 10.429, "c": 10.191}, "sites": [["Ca", "2a", 0, 0, 0], ["Ca", "2b", 0, 0, 0.5], ["Ca", "2c", 0, 0.5, 0], ["Ca", "4g", 0.2471, 0.2416, 0], ["Ca", "8h", 0.0096, 0.7394, 0.2536], ["B", "4g", 0.259, 0.7399, 0], ["B", "8h", 0.238, 0.0043, 0.2553], ["N", "4g", 0.0773, 0.7457, 0], ["N", "4g", 0.4392, 0.728, 0], ["N", "8h", 0.2067, 0.1031, 0.1762], ["N", "8h", 0.2337, 0.4082, 0.1602]], "relaxed_in": "r²SCAN", "starting_structure": "a calculated one from the Alexandria database"}, "ground_state": {"method": "r²SCAN", "program": "our DFT code", "energy_above_hull_meV_per_atom": 0, "magnetic_order": "none"}, "notes_on_the_results": {"notes": ["VASP then ran HSE06 on four of the defect's structures and on the perfect cell, with the atoms held. Those are the states that were stable in r²SCAN or might become so, and the hybrid hasn't tested any other charge. The valence-band top is the perfect cell's highest level, moved by r²SCAN's step from its k-point to the true top, and the gap of 3.6 eV is HSE06's by our DFT code.", "As the Fermi level rises through the gap, the defect's charge goes from +1 to −1. (+1/−1) lies 2.52 eV above the valence-band top and 1.05 eV below the conduction-band bottom. It takes more than one electron at once (negative U), and there the charge 0 lies 0.61 eV higher.", "Counting from the valence-band top, the study from r²SCAN's energies, in the same gap, has (+1/−1) at 2.44 eV.", "At a charge of +1, it has 1 N at 1.03 Å. At a charge of −1, it has 1 B at 1.34 Å.", "HSE06 often makes so wide a gap too narrow, by a few tenths of an eV or, in the widest, by over 2 eV, so levels may lie further from one edge or both than is given, and one just inside the true gap may be missed.", "Another form of this crystal is 3 meV per atom lower, so this one may be unstable to a distortion that this supercell can't hold."]}, "run_times": {"this_property": ["Our DFT code, r²SCAN single point (54 atoms, 3×3×3 k-mesh): 15 s on 16 vCPUs (AMD EPYC).", "Our DFT code, HSE06 single point (54 atoms, 3×3×3 k-mesh): 4.8 min on 32 vCPUs (AMD EPYC).", "Our DFT code, r²SCAN single point with band energies (54 atoms, 36 k-points, bands at 4 k-points): 28 s on 16 vCPUs (AMD EPYC).", "Our DFT code, r²SCAN DFPT Γ-point phonons, permittivity and Born charges with their ground state (54 atoms, 24 k-points, further k-points of its own for the field's response): 4.8 min on 16 vCPUs (AMD EPYC).", "pydefect, finite-size charge corrections, 16 runs: 1 to 4 s each on 4 vCPUs (AMD EPYC), summing to 39 s.", "Its runs, timed or not, include those on the perfect crystal, and the semilocal search for the defect's structures."]}}